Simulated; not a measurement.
{"formula": "Yb2AmNbO6", "space_group": "Pc", "property": "orbital make-up of the electronic states", "method": {"name": "r²SCAN, with Löwdin's projections of the states", "program": "our DFT code", "known_error": "In our tests on 61 crystals, our DFT code and VASP agreed within 0.05 eV on a centre and 1 point on a share nine times in ten, but another choice of orbitals often changes a share by 10 to 60% of itself, and typically moves a centre by 0.1 eV, or by 0.3 for an early metal's d and 0.7 for a metal's p."}, "notes": ["Our DFT code projects the states on free atoms' orbitals, made orthogonal by Löwdin's method, and our own script averages over energy, so counts and shares are approximate.", "A shell's centre is the mean energy of the middle 80% of its filled states, over all its element's atoms, and its marks are the means around their 10% and 90% points. Its count includes its share of the bonds, so a formally empty shell has one too.", "What a shell has below the lowest energy that is counted, as in the 2s bands of N, O and F, is left out, so its count can be short.", "Energies are from the Fermi level, and states are counted down to −12 eV. A shell may have gaps between its marks, so its centre is a mean and needn't be a level. Weight in a distant band can pull a mark far out, and the centre too.", "In reality the 5f states of Am are much changed by spin–orbit coupling and by correlation, which are left out, so their figures are only a rough guide.", "Densities of states are of both spins, and are converged to about 5%, except beside narrow peaks and in dips. Those at the Fermi level are averaged over about 0.1 eV, so beside a steep edge they take in its tail.", "Most metals' empty p shells aren't projected on, so their neighbours' counts and shares take in part of that weight.", "The d shells of Yb and Am are wide enough to take in part of the neighbours' states, so their weight in the filled states and at the Fermi level can be too high.", "These states are calculated without spin–orbit coupling, which would split Yb 4f.", "The remaining notes are on the crystal's structure and ground state.", "One compound that might be among its lowest competing phases, Yb₅Am₁₁O₂₄ (structure by analogy, space group P1, with 40 atoms in its primitive cell), went uncalculated, so the energy above the hull may be too low.", "Nearly all the compounds of Am from which the hull is built are copies of like elements' compounds, so a missing competing phase is likelier than usual.", "r²SCAN binds trivalent Yb too weakly, by about 0.6 eV for each Yb atom beyond its usual error, and divalent YbCl₂ by 0.4, in our tests against measurement. It also puts Yb's filled 4f levels too high, which narrows the gap of a compound of divalent Yb or closes it.", "A partly filled 5f shell has several states in r²SCAN, and a calculation can end in one that is up to 0.1 eV per atom above the lowest, with another gap and another ranking of the magnetic orders. In our tests against measurement, r²SCAN bound trivalent americium too weakly, by about 0.8 eV for each Am atom, and tetravalent by 0.4. So it can make americium divalent where it really isn't.", "The ground state's moments on americium are the spins alone, without the orbital moments that spin–orbit coupling brings. In trivalent americium, the usual kind, the orbital moment cancels the spin, so americium may really have no moment.", "r²SCAN puts the filled 5f levels of americium too high and the empty ones too low, which can close a gap, and then makes its magnetic order unreliable.", "r²SCAN can give a metal moments that are too large, or that the real one lacks, and can choose the wrong order."], "caution": "The crystal's structure or ground state is in some doubt; see the notes after the results.", "structure": {"cell": {"a": 5.623, "b": 5.865, "c": 9.868, "beta": 124.92}, "sites": [["Yb", "2a", 0, 0.1847, 0], ["Yb", "2a", 0.2257, 0.2543, 0.7491], ["Am", "2a", 0.4549, 0.303, 0.4963], ["Nb", "2a", 0.7224, 0.2519, 0.2466], ["O", "2a", 0.0576, 0.052, 0.3052], ["O", "2a", 0.3679, 0.4279, 0.187], ["O", "2a", 0.4631, 0.0251, 0.6802], ["O", "2a", 0.6223, 0.2876, 0.0158], ["O", "2a", 0.8514, 0.1996, 0.4817], ["O", "2a", 0.9584, 0.4581, 0.8148]], "relaxed_in": "r²SCAN", "starting_structure": "a guess, made by putting other elements into another crystal's structure, with its cell estimated from like compounds, by learned potentials and a fit to DFT's volumes"}, "values": {"filled_shells": {"Yb 5d": {"electrons_per_atom": 1.0, "centre_eV": -5.69, "lower_mark_eV": -7.1, "upper_mark_eV": -3.7}, "Yb 4f": {"electrons_per_atom": 13.5, "centre_eV": -0.95, "lower_mark_eV": -1.4, "upper_mark_eV": -0.5}, "Am 6d": {"electrons_per_atom": 1.0, "centre_eV": -5.58, "lower_mark_eV": -7.1, "upper_mark_eV": -2.9}, "Am 5f": {"electrons_per_atom": 6.7, "centre_eV": -0.35, "lower_mark_eV": -1.1, "upper_mark_eV": -0.2}, "Nb 4d": {"electrons_per_atom": 2.6, "centre_eV": -6.55, "lower_mark_eV": -7.3, "upper_mark_eV": -2.8}, "O 2p": {"electrons_per_atom": 4.9, "centre_eV": -5.26, "lower_mark_eV": -6.9, "upper_mark_eV": -4.0}}, "states_at_the_fermi_level_per_eV_per_atom": 0.78, "mean_states_per_eV_per_atom_in_ranges_from_the_fermi_level": {"−1.5 to 0 eV": 2.2, "−0.3 to 0 eV": 1.31, "0 to 0.3 eV": 0.33, "0 to 1.5 eV": 0.47}, "shares_at_the_fermi_level_percent": {"Yb 4f": 77, "Am 5f": 18, "O 2p": 3, "Nb 4d": 1, "Yb 5d": 1}, "states_at_the_fermi_level_per_eV_per_atom_of_its_element": {"Yb 5d": 0.022, "Yb 4f": 3.01, "Am 6d": 0.02, "Am 5f": 1.39, "Nb 4d": 0.098, "O 2p": 0.034}}, "ground_state": {"method": "r²SCAN", "program": "our DFT code", "energy_above_hull_meV_per_atom": 21, "magnetic_order": "ferromagnetic"}, "notes_on_the_results": {"notes": ["Within 1.5 eV of the Fermi level the density of states, per eV and atom and averaged over about 0.1 eV, is highest (4.19) at −0.90 eV. It stays above half of that from −0.97 to −0.73 eV. Unaveraged, it is under 0.002, as in a gap or a very light band, from about +0.12 to +0.63 eV.", "The remaining notes are on the crystal's structure and ground state.", "With an open 4f shell on Yb, the crystal may really have a gap: in our tests r²SCAN left none in NaYbS₂, to which HSE06 gave 2.2 eV.", "Spin–orbit coupling takes the ground state's density of states at the Fermi level from 0.78 to 1.04 per eV per atom. So large a change may come from a sharp peak, and is then unreliable."]}, "run_times": {"this_property": ["Our DFT code, r²SCAN single point with density of states, with its SCF unconverged (20 atoms, 210 k-points, 1,056-point k-mesh for the density of states, spin-polarised): 15 min on 16 vCPUs (Intel Xeon).", "Our DFT code, r²SCAN single point with density of states (20 atoms, 210 k-points, 1,056-point k-mesh for the density of states, spin-polarised): 25 min on 32 vCPUs (Intel Xeon).", "Together these used 17 vCPU-hours."]}}